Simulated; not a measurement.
{"formula": "Rb3AgNp2O9", "space_group": "P-3m1", "property": "relaxed structure and formation energy", "method": {"name": "r²SCAN", "program": "dft", "known_error": "On compounds of Pa to Cm in our tests, with or without rVV10, it missed over 50 measured formation enthalpies by 0.07 to 0.08 eV per atom and 147 volumes by 2.2% on average."}, "notes": ["A learned potential took the relaxation's first steps, and DFT finished it. No distortion of lower symmetry was looked for, except any that an order of spins or orbitals brings, so the crystal may be unstable against one.", "The values with spin–orbit coupling rest on a further run, with no atom moved. All the others leave it out. With Pa to Cm we haven't tested the coupling's effect on the formation energy against measurement, and it can differ much between functionals and between programs.", "The hull is built from a list of measured and predicted phases of these elements, in the same method. Most of those were relaxed by a learned potential and then loosely by DFT, which in a few left the potential's cell as it was.", "In our tests the cohesive energies of 22 transition metals missed by 0.4 eV per atom on average, and a compound carries its elements' errors in proportion.", "In our tests the cohesive energies of Th to Cm missed by up to 1 eV per atom.", "A label such as Rb1 counts that element's sites, in the structure's order.", "The formation energy is relative to bcc Rb, fcc Ag, α-Np and O₂ molecules.", "Our list of phases has no other structure of this formula, so none was compared.", "Neptunium has no stable isotope, so this crystal is radioactive.", "Its two gaps alone don't show whether spin–orbit coupling has inverted the bands.", "Where empty 5f levels set the gap, that in r²SCAN can be far narrower than a hybrid functional's, and we haven't tested it against measurement.", "With spin–orbit coupling a gap in r²SCAN is usually too narrow, unless the bands are inverted, so it needn't be nearer the real one than the gap without."], "caution": "Some of these results are doubtful; see the notes after them.", "structure": {"cell": {"a": 6.1, "c": 7.552}, "sites": [["Rb", "1a", 0, 0, 0], ["Rb", "2d", "1/3", "2/3", 0.3511], ["Ag", "1b", 0, 0, 0.5], ["Np", "2d", "1/3", "2/3", 0.84], ["O", "3e", 0.5, 0, 0], ["O", "6i", 0.183, 0.817, 0.6941]], "relaxed_in": "r²SCAN", "before_relaxation": {"source": "a calculated one from the Alexandria database", "space_group": "P-3m1", "cell": {"a": 6.182, "c": 7.665}, "sites": [["Rb", "1a", 0, 0, 0], ["Rb", "2d", "1/3", "2/3", 0.3523], ["Ag", "1b", 0, 0, 0.5], ["Np", "2d", "1/3", "2/3", 0.8424], ["O", "3e", 0.5, 0, 0], ["O", "6i", 0.1839, 0.8161, 0.6965]]}}, "values": {"formation_energy_eV_per_atom": -2.264, "energy_above_hull_meV_per_atom": 77, "cohesive_energy_eV_per_atom": 4.89, "band_gap_eV": 0.55, "gap_is_direct": true, "least_direct_gap_eV": 0.55, "density_g_per_cm3": 6.7, "volume_Å3_per_atom": 16.22, "magnetic_order": "none", "formation_energy_with_spin_orbit_eV_per_atom": -2.31, "band_gap_with_spin_orbit_eV": 0.21, "least_direct_gap_with_spin_orbit_eV": 0.21, "dimensions_of_bonding": 3, "is_polar": false, "nearest_neighbours_Å": {"Np–O": 1.93, "Ag–O": 2.43, "Rb–O": 3.01}, "neighbours": {"Rb1": "12 O (6 at 3.01 and 6 at 3.05 Å) [RbO₁₂ cuboctahedron]", "Rb2": "12 O (3 at 3.04, 6 at 3.07 and 3 at 3.18 Å) [RbO₁₂ cuboctahedron]", "Ag": "6 O at 2.43 Å [AgO₆ octahedron]", "Np": "6 O (3 at 1.93 and 3 at 2.14 Å) [NpO₆ octahedron, uneven bonds]", "O1": "2 Np at 2.14 Å (180° apart) and 4 Rb (2 at 3.05 and 2 at 3.18 Å)", "O2": "1 Np at 1.93 Å, 1 Ag at 2.43 Å and 4 Rb (1 at 3.01, 1 at 3.04 and 2 at 3.07 Å)"}, "shortest_distances_of_other_pairs_Å": {"Rb–Np": 3.69, "Rb–Ag": 3.7}, "lowest_mixture_of_other_formulas": [{"formula": "Rb2NpO4", "space_group": "I4/mmm", "share_of_atoms": 0.467, "formation_energy_eV_per_atom": -2.708, "structure_is_from": "the Materials Project"}, {"formula": "Rb2Np2O7", "space_group": "Imma", "share_of_atoms": 0.367, "formation_energy_eV_per_atom": -2.879, "structure_is_by_analogy": true}, {"formula": "AgO", "space_group": "P2_1/c", "share_of_atoms": 0.133, "formation_energy_eV_per_atom": -0.156, "structure_is_from": "the Materials Project"}, {"formula": "O2", "space_group": "C2/m", "share_of_atoms": 0.033, "formation_energy_eV_per_atom": -0.028, "structure_is_from": "the Materials Project"}], "energy_above_that_mixture_meV_per_atom": 77}, "notes_on_the_results": {"notes": ["With a gap as narrow as this crystal's, r²SCAN can put the wrong valley lowest, as it does in Ge.", "Through its 6 O, Ag shares corners with 6 Np. Through its 6 O, Np shares corners with 3 Ag and 3 Np (Np–O–Np 180°). That count leaves out Rb.", "No moments survive from a start with parallel spins.", "The band gap is direct, at A."]}, "run_times": {"relaxation_and_ground_state": ["The learned potential PET-OMat, first guess at the structure, which DFT may not use (15 atoms): 8 s on 4 vCPUs (AMD EPYC).", "r²SCAN single point, 3 runs (15 atoms): from 28 s (4×4×4 k-mesh) to 48 s (144 k-points) on 4 vCPUs (Intel Xeon), summing to 2.0 min.", "r²SCAN single point (15 atoms, 36 k-points, spin-polarised): 46 s on 16 vCPUs (Intel Xeon).", "r²SCAN relaxation (15 atoms, 100 k-points, 6 steps): 31 s on 16 vCPUs (Intel Xeon).", "r²SCAN single point with band energies (15 atoms, 100 k-points, bands at 84 k-points): 13 s on 16 vCPUs (Intel Xeon).", "r²SCAN single point with band energies, 2 runs (15 atoms, 100 k-points): 23 s (bands at 12 k-points) and 27 s (bands at 11 k-points) on 4 vCPUs (Intel Xeon).", "r²SCAN+SOC single point with band energies, 2 runs (15 atoms, 4×4×4 k-mesh): 49 s (bands at 8 k-points) and 3.0 min (with a search for the band edges over many further k-points) on 16 vCPUs (Intel Xeon).", "Together these used 96 vCPU-minutes."]}}